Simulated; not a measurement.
{"formula": "Li2CeYTe4", "space_group": "P2/m", "property": "Bader charges", "method": {"name": "r²SCAN+rVV10, with Bader's analysis of the density", "program": "our DFT code", "known_error": "In our tests on over 100 crystals, our DFT code's and VASP's mean charges of an element differed by 0.01 e in the median, and by about 0.3 e at most, in perchlorates, where our DFT code's match a calculation with all the electrons."}, "notes": ["A Bader charge is not an oxidation state: in a salt it's usually smaller, and in an alloy it also counts how the atoms share the space.", "Our own script averages the atoms' charges, and gives any maximum of the density on a bond between two like atoms of a non-metal or metalloid to those atoms.", "The values leave out spin–orbit coupling.", "The remaining notes are on the crystal's structure and ground state.", "r²SCAN leaves the 4f electron of trivalent Ce at the Fermi level, which can make an insulator a metal. A partly filled 4f shell has several states in r²SCAN, and a calculation can end in one that is up to 0.1 eV per atom above the lowest.", "Beside the open 4f shell of trivalent Ce, Eu or Yb, the gap in r²SCAN+rVV10 usually opens at the 4f levels, and was 4 to 8 times too narrow in our tests on five oxides.", "r²SCAN+rVV10 can choose the wrong magnetic order, or give one to a crystal that really has none."], "caution": "The crystal's structure or ground state is in some doubt; see the notes after the results.", "structure": {"cell": {"a": 7.475, "b": 4.407, "c": 7.642, "beta": 109.84}, "sites": [["Li", "1a", 0, 0, 0], ["Li", "1f", 0, 0.5, 0.5], ["Ce", "1e", 0.5, 0.5, 0], ["Y", "1g", 0.5, 0, 0.5], ["Te", "2m", 0.2391, 0, 0.7381], ["Te", "2n", 0.2435, 0.5, 0.2559]], "relaxed_in": "r²SCAN+rVV10", "starting_structure": "a calculated one from the Alexandria database"}, "values": {"mean_charges_e": {"Li": 0.91, "Ce": 1.68, "Y": 1.87, "Te": -1.34}, "mean_basin_volumes_Å3": {"Li": 4.4, "Ce": 22.2, "Y": 16.5, "Te": 47.3}}, "ground_state": {"method": "r²SCAN+rVV10", "program": "our DFT code", "energy_above_hull_meV_per_atom": 11, "magnetic_order": "antiferromagnetic", "kind_of_order_is_decided_in_this_method": false}, "notes_on_the_results": {"notes": ["The remaining notes are on the crystal's structure and ground state.", "The magnetic order is undecided, since the lowest states are too close to rank with confidence.", "The gap depends on the order: in r²SCAN+rVV10 and on the same k-points, another state, with a net moment of 1.0 μB per formula unit, has a gap that is 0.07 eV narrower."]}, "run_times": {"this_property": ["Our DFT code, r²SCAN+rVV10 single point with Bader charges (16 atoms, 90 k-points, spin-polarised): 61 s on 16 vCPUs (Intel Xeon)."]}}